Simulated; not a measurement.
{"formula": "NaI·2H2O", "space_group": "P-1", "property": "one free layer's structure and bands, and the energy to peel it off the crystal", "method": {"name": "r²SCAN+rVV10, with HSE06 for the gap that is marked so", "program": "dft", "known_error": "In our tests its exfoliation energies lay within the wide scatter of measurements for three crystals and 35% under the one measurement for a fourth, the gaps of 11 monolayers were on average a fifth narrower than tunnelling spectra give on a substrate (which itself narrows them), and the ionisation energies of three dichalcogenides were within 0.15 eV of the usual values on a substrate, so that with the narrow gaps their affinities came out 0.4 to 0.6 eV too large, while wide-gap BN's ionisation energy was 1.5 eV too small. Those tests were all without HSE06."}, "notes": ["Energies are for each Å² that the layer has in the crystal.", "The layers touch through hydrogen atoms and may be held by hydrogen bonds, which hold none of the crystals in our tests.", "Here k is in the reciprocal vectors of the layer's cell.", "The layer's other figures leave out spin–orbit coupling.", "The shortest contact between the crystal's layers is H–I.", "The layer was relaxed with about 14 Å of vacuum between its images, keeping its symmetry, and wasn't tested for distortions or unstable vibrations.", "The space group and the ground state are the bulk crystal's, as are the sizes of the errors in the later notes, though their warnings about the method hold for the layer too.", "The remaining notes are on the crystal's structure and ground state.", "The gap in r²SCAN+rVV10 is typically 20 to 30% too narrow, by our tests.", "With spin–orbit coupling a gap in r²SCAN+rVV10 is usually too narrow, so it needn't be nearer the real one than the gap without."], "caution": "Some of these results are doubtful; see the notes after them.", "values": {"exfoliation_energy_meV_per_Å2": null, "exfoliation_energy_without_relaxing_the_layer_meV_per_Å2": 26.7, "layer_band_gap_eV": null, "layer_spacing_in_the_crystal_Å": 6.28, "shortest_contact_between_layers_Å": 2.61}, "structure": {"free_layer": {"layer_group_in_its_standard_setting": "c2/m11", "cell": {"a": 5.938, "b": 6.512, "gamma": 117.12}, "columns": ["element", "x", "y", "height_Å"], "atoms": [["Na", 0.1653, 0.3306, 0.0], ["Na", 0.8347, 0.6694, 0.0], ["O", 0.4853, 0.618, -1.351], ["O", 0.8673, 0.382, -1.351], ["O", 0.1326, 0.618, 1.351], ["O", 0.5147, 0.382, 1.351], ["H", 0.4787, 0.5401, -2.182], ["H", 0.9385, 0.4599, -2.182], ["H", 0.4471, 0.7446, -1.585], ["H", 0.7025, 0.2554, -1.585], ["H", 0.2975, 0.7446, 1.585], ["H", 0.5529, 0.2554, 1.585], ["H", 0.0615, 0.5401, 2.182], ["H", 0.5213, 0.4599, 2.182], ["I", 0.2398, 0.0, -2.094], ["I", 0.7602, 0.0, 2.094]], "relaxed_in": "r²SCAN+rVV10"}, "bulk_crystal": {"cell": {"a": 5.857, "b": 7.066, "c": 7.076, "alpha": 109.6, "beta": 98.53, "gamma": 114.44}, "sites": [["Na", "2i", 0.1815, 0.3588, 0.0176], ["O", "2i", 0.2172, 0.7195, 0.2126], ["O", "2i", 0.3802, 0.5133, 0.7894], ["H", "2i", 0.2049, 0.7603, 0.3552], ["H", "2i", 0.2862, 0.3893, 0.6453], ["H", "2i", 0.34, 0.6322, 0.7825], ["H", "2i", 0.3861, 0.8458, 0.2298], ["I", "2i", 0.1318, 0.8768, 0.7223]], "relaxed_in": "r²SCAN+rVV10", "starting_structure": "a measured one from the Crystallography Open Database"}}, "ground_state": {"method": "r²SCAN+rVV10", "program": "dft", "energy_above_hull_meV_per_atom": 0, "magnetic_order": "none"}, "notes_on_the_results": {"notes": ["As the free layer relaxes it breaks or forms bonds (Na–Na goes from 4.51 to 3.83 Å), so it's no longer the crystal's layer. The state of the free layer is in doubt, since its cell was still changing at our limit on its steps. So the relaxed layer's figures are unreliable, and none is given as a value. Its structure is given as its runs left it.", "The layer's gap comes out indirect, with its valence top at k = (0, 0.5) and its conduction bottom at Γ, but by under 0.1 eV, too little for the method to settle.", "In HSE06, by the DFT code, at the same positions and without spin–orbit coupling, the layer's gap is 4.96 eV, direct or nearly so. The crystal's gap in HSE06 is 4.94 eV.", "In the DFT code's r²SCAN+rVV10, the layer's gap is 4.32 eV with spin–orbit coupling and 4.52 eV without."]}, "run_times": {"this_property": ["r²SCAN+rVV10 single point, 14 runs (16 atoms, 80 k-points): 4 to 10 s each on 16 vCPUs, summing to 95 s.", "r²SCAN+rVV10 single point, 3 runs (16 atoms, cell with vacuum): from 10 s to 14 s (both of those: 16 k-points) on 4 vCPUs (AMD EPYC), summing to 36 s.", "r²SCAN+rVV10 relaxation in a fixed cell, 15 runs (16 atoms): from 10 s (16 k-points, cell with vacuum, 6 steps) to 18 s (80 k-points, 14 steps) on 16 vCPUs (AMD EPYC), summing to 3.1 min.", "r²SCAN+rVV10 single point with band energies, 4 runs (16 atoms, 16 k-points, cell with vacuum): from 8 s (bands at 32 k-points) to 12 s (bands at 61 k-points) on 16 vCPUs (AMD EPYC), summing to 41 s.", "HSE06 single point with band energies, 2 runs (16 atoms): 18 s (12 k-points, bands at 1 k-point, cell with vacuum) and 22 s (36 k-points, bands at 3 k-points) on 16 vCPUs (AMD EPYC).", "r²SCAN+rVV10+SOC single point with band energies, 2 runs (16 atoms, 12 k-points, cell with vacuum): 12 s (with a search for the band edges over many further k-points) and 14 s (bands at 12 k-points) on 16 vCPUs (AMD EPYC).", "Together these used 1.8 vCPU-hours."]}}